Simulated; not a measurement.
{"formula": "Mn3NiN", "space_group": "Pm-3m", "property": "surface energy and work function", "of": {"face": "(1 1 1)", "termination": "half a plane of N, with Mn3Ni at 1.12 Å beneath it as cut"}, "method": {"name": "r²SCAN on a slab", "program": "dft", "known_error": "In our r²SCAN tests on four faces of Fe and Ni, work functions were 0.25 to 1.0 eV too low, and Fe's mean surface energy matched measurement; other magnets' are untested."}, "notes": ["The slab was started in the crystal's magnetic order, and no other was tried at the face.", "The surface stress is rough: in our test on one face of a metal, it went from 0.8 to 1.9 N/m with the mesh and the thickness.", "The moments are sizes, for each element's outermost atoms, however deep those lie. Each is within a sphere whose radius is about 0.4 of its atom's shortest bond, so a change in that bond at the face changes the value by that alone.", "The cut leaves half of one plane on each side, and a face that ends in a whole plane can have very different values.", "The slab is bare and stoichiometric. A learned potential (PET-OMat) chose its cut and starting positions, from which r²SCAN relaxed it, with its middle held. A reconstruction may have been missed, and no other thickness was tried.", "The remaining notes are on the crystal's structure and ground state.", "r²SCAN can give a metal moments that are too large, or that the real one lacks, and can choose the wrong order.", "r²SCAN's large moments on Mn made several metals' volumes over 5% too large in our tests."], "caution": "The crystal's structure or ground state is in some doubt; see the notes after the results.", "values": {"surface_energy_J_per_m2": 1.83, "work_function_eV": 4.88, "tensile_surface_stress_averaged_over_directions_N_per_m": 1.0, "outer_atoms_move_out_from_slab_middle_A": {"N": -0.12}, "moment_within_spheres_of_topmost_atoms_μB": {"Mn": {"least": 2.9, "greatest": 3.5}, "Ni": 0.54}, "their_moment_within_spheres_in_the_crystal_μB": {"Mn": 3.01, "Ni": 0.42}}, "structure": {"cell": {"a": 3.88}, "sites": [["Mn", "3c", 0, 0.5, 0.5], ["Ni", "1a", 0, 0, 0], ["N", "1b", 0.5, 0.5, 0.5]], "relaxed_in": "r²SCAN", "starting_structure": "a measured one from the Crystallography Open Database", "slab": {"atoms": 50, "thickness_A": 11.2, "surface_cell": {"a": 5.51, "b": 9.47, "gamma": 90.0}}}, "ground_state": {"method": "r²SCAN", "program": "dft", "energy_above_hull_meV_per_atom": 53, "magnetic_order": "antiferromagnetic"}, "notes_on_the_results": {"notes": ["The cut breaks 23.0 Mn–Mn (2.70 to 2.78 Å), 23.0 Mn–Ni (2.70 to 2.78 Å) and 11.5 Mn–N (1.92 to 1.95 Å) bonds per nm², for the two new faces together.", "Another cut of this face gives 1.85 J/m², as the mean of its two sides.", "The remaining notes are on the crystal's structure and ground state.", "In its magnetic order, a distortion strains the crystal by up to 0.8% and shifts atoms by up to 0.06 Å, which is averaged out in the structure that is given."]}, "run_times": {"this_property": ["The learned potential PET-OMat, first guess at the structure, which DFT may not use (10 atoms): 8 s on 4 vCPUs (Intel Xeon).", "The learned potential PET-OMat, screening and relaxations of candidate slabs, 3 runs (at most 96 atoms): from 50 s (1 face) to 3.3 min (7 faces) on 16 vCPUs, summing to 5.2 min.", "r²SCAN relaxation in a fixed cell, 5 runs (spin-polarised, cell with vacuum): from 73 s (40 atoms, 35 k-points, 5 steps) to 9.9 min (50 atoms, 28 k-points, 10 steps) on 16 vCPUs (AMD EPYC), summing to 20 min.", "r²SCAN single point, 8 runs (spin-polarised): from 22 s (10 atoms, 1,764 k-points) to 5.0 min (50 atoms, 60 k-points, cell with vacuum) on 16 vCPUs (AMD EPYC), summing to 17 min.", "Together these used 11 vCPU-hours.", "These runs were for 5 cuts of its faces together."]}}